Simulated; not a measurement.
{"material": "amorphous SiO₂/largely crystalline HfO₂ with an oxide layer of 50% Ca and 50% Zr", "family": "dipole layers between amorphous silica and largely crystalline hafnia", "design": {"dopant": "Zr", "codopant": "Ca", "share": 50}, "added_cations_1e14_per_cm2": {"Ca": 3.63, "Zr": 3.63}, "method": "Learned potentials made this structure. NEP89 quenched the two films, and PET-MAD relaxed them, and then, with every mass set to 25 u, melted the middle of the stack at 5000 K, held it at 3200 K for 4.5 ps, cooled it to 1400 K in 9 ps and then to 100 K, and relaxed it. r²SCAN at 500 eV (PAW, Γ point, dipole correction) then relaxed it for up to 12 steps, towards 0.12 eV/Å. Atoms tagged 0 stayed where the potentials put them, and those tagged 2 moved as one body. The undoped stacks' and crystalline oxides' values were calculated beforehand in the DFT code, with the same PAW files. A threshold shift is the vacuum step of a blank, which is the same stack with a layer of HfO₂, less this stack's.", "check_against_measurements": "This method missed its check: for six elements, differences between mean shifts were 0.32 V off, where 0.25 was allowed and predicting no change gives 0.44. That supports a large change's direction, and not its size. The other quantities are unchecked. No measured shift was compared for Ca. No measured shift was compared for Zr.", "limits": "There is no silicon channel, gate metal or fixed charge, and the layer was put at the interface by hand. The potentials have no explicit long-range electrostatics. PET-MAD's energies favour large dipoles more than r²SCAN's do, so it probably exaggerates differences between layers. The slab's free faces can set its gap. The melt's height is fixed by an assumed volume for each oxide, which the added thickness mostly repeats.", "note": "This is one small glass. Its step scatters from glass to glass by 0.6 to 1.2 V, depending on the layer, so only the mean of many is a prediction. A state's shares are as the DFT code divides it among the atoms, and another division would give other shares.", "zero_of_the_shifts": "The blank only adds HfO₂ to HfO₂, which should shift nothing, yet its vacuum step lies 0.26 ± 0.05 V from that of the stack with no layer, for an unknown cause. So the zero of these shifts is unsure by about that much, and those from the blank were mostly more negative than the measured ones.", "threshold_shift_of_all_cells_V": {"mean": -0.482, "standard_error": 0.075, "cells": 127, "mean_from_the_stack_with_no_layer": -0.213}, "r2SCAN": {"vacuum_step_hafnia_less_silica_eV": -0.774, "slab_gap_eV": 4.36, "highest_filled_state_shares": {"O": 0.95, "Si": 0.0, "Hf": 0.02, "Zr": 0.02, "Ca": 0.0}, "lowest_empty_state_shares": {"O": 0.4, "Si": 0.0, "Hf": 0.56, "Zr": 0.04, "Ca": 0.0}, "threshold_shift_V": -0.202, "largest_force_left_eV_per_angstrom": 0.092, "dopants": {"Ca": {"effective_coordination_number": 4.33, "oxygen_bond_angstrom": 2.338, "share_of_its_oxygens_on_Si": 0.62, "share_of_its_oxygens_on_Hf": 0.25}, "Zr": {"effective_coordination_number": 5.69, "oxygen_bond_angstrom": 2.108, "share_of_its_oxygens_on_Si": 0.29, "share_of_its_oxygens_on_Hf": 0.62}}, "Si_O_Si_bridges": 42, "oxygens_on_one_Si": 12, "O_O_bonds": 0}, "structure_from_the_learned_potentials": {"cell_angstrom": [10.5, 10.5, 29.0], "elements": "O O O O O O Si O Si Si Si O O O O O Si Si Si O O O O O O Si Si Si O O O Si O O O O Si O O O O Si O O O O Si Si O O Si Si O O Si O O O O O Si Si Si Si O O O Si O O O Si O O Hf O O Hf O Hf O O O Hf O Hf O O O O Hf O Hf Hf Hf Hf O O O O O O Hf O O O Hf O Hf O O O O Hf O O Hf Hf O O O Hf O O Hf O Hf O O O Hf Hf O O O Hf Hf O O O O Hf O O O O O Zr O O O O Ca O O O Ca Ca O Zr O Zr Ca Zr", "tags": "10111001101101000101001001100010000101111001000010001111001111100101010121112212222122111221211121121122211112112222121221122112211122122111222111111111111111111111", "positions_angstrom": [[8.108, 2.127, 10.443], [5.072, 6.774, 6.499], [4.44, 7.012, 9.976], [7.135, 6.722, 10.653], [8.71, 5.978, 12.701], [7.881, 7.636, 6.162], [1.552, 8.604, 6.504], [5.744, 8.867, 10.916], [3.213, 5.927, 9.66], [4.148, 9.952, 6.337], [7.622, 0.393, 16.179], [0.446, 5.663, 13.967], [2.979, 3.093, 6.406], [2.152, 2.445, 11.635], [3.766, 5.393, 8.229], [9.77, 1.144, 8.594], [4.413, 2.364, 6.638], [6.213, 9.232, 12.438], [8.202, 1.289, 8.997], [3.369, 4.7, 10.691], [1.189, 4.68, 7.988], [5.832, 3.13, 6.33], [4.462, 2.682, 12.074], [2.469, 7.542, 7.369], [9.342, 5.638, 5.441], [9.521, 4.911, 13.662], [3.485, 1.365, 11.795], [9.357, 4.074, 5.887], [6.7, 7.83, 8.354], [0.802, 9.751, 7.368], [1.657, 6.442, 9.66], [0.252, 5.694, 8.849], [4.373, 0.968, 5.79], [9.897, 6.681, 7.849], [2.63, 5.498, 5.906], [9.4, 8.104, 11.092], [3.447, 0.871, 8.791], [6.766, 0.286, 12.294], [0.583, 9.899, 10.006], [2.78, 4.632, 13.182], [8.212, 0.346, 17.778], [7.42, 2.819, 6.61], [1.883, 1.278, 8.608], [2.683, 6.746, 14.678], [0.444, 3.66, 5.8], [4.423, 2.023, 8.226], [1.805, 4.212, 6.531], [0.62, 0.262, 8.607], [8.219, 9.576, 15.474], [3.784, 10.035, 7.929], [9.432, 7.019, 6.308], [6.34, 7.835, 6.776], [7.434, 8.191, 12.815], [9.938, 4.937, 9.947], [5.989, 7.598, 9.882], [9.717, 3.508, 12.978], [8.34, 2.939, 5.201], [7.462, 1.465, 7.543], [1.991, 4.359, 15.701], [3.728, 0.656, 10.352], [3.204, 3.729, 11.949], [8.242, 7.177, 11.77], [1.958, 5.31, 14.419], [3.541, 6.37, 6.954], [8.438, 3.956, 7.286], [7.677, 10.428, 9.744], [2.795, 9.296, 5.632], [7.914, 0.625, 11.229], [5.598, 9.187, 6.212], [9.368, 0.22, 11.804], [0.24, 7.899, 5.765], [10.339, 9.413, 11.394], [7.842, 3.099, 21.78], [0.967, 3.24, 18.113], [2.456, 6.506, 19.702], [8.892, 8.443, 19.912], [7.841, 10.1, 21.781], [4.003, 1.346, 22.278], [1.209, 4.839, 20.071], [1.338, 6.595, 23.373], [7.886, 1.348, 23.738], [10.37, 6.597, 21.979], [10.369, 3.096, 21.981], [7.594, 3.085, 19.68], [2.633, 4.845, 23.749], [1.338, 3.095, 23.373], [8.876, 3.409, 17.95], [5.726, 10.126, 18.439], [8.998, 1.454, 20.05], [7.885, 4.847, 23.736], [6.592, 3.094, 23.367], [3.716, 8.242, 20.193], [9.255, 4.846, 22.265], [2.411, 3.152, 19.696], [5.148, 4.947, 18.054], [7.427, 10.171, 19.67], [0.192, 1.345, 23.793], [1.104, 8.12, 20.001], [5.232, 9.04, 13.698], [5.446, 1.344, 23.799], [3.571, 0.894, 17.037], [2.831, 9.095, 18.095], [1.338, 10.094, 23.373], [0.191, 4.846, 23.795], [2.592, 6.598, 21.791], [3.663, 3.303, 18.004], [10.314, 4.88, 18.607], [9.003, 4.802, 20.159], [4.952, 1.472, 18.393], [10.368, 10.095, 21.982], [6.009, 0.526, 15.974], [3.752, 1.408, 20.031], [5.116, 10.095, 21.986], [6.592, 6.594, 23.366], [2.633, 1.348, 23.75], [5.445, 8.344, 23.798], [4.885, 8.303, 18.45], [9.256, 1.346, 22.266], [3.695, 6.483, 18.007], [2.59, 3.1, 21.79], [7.843, 6.599, 21.78], [7.558, 6.694, 19.622], [1.279, 1.396, 19.724], [2.633, 8.347, 23.747], [4.005, 8.345, 22.276], [6.42, 8.356, 19.961], [10.339, 8.067, 18.351], [5.445, 4.845, 23.798], [7.884, 8.346, 23.735], [6.324, 2.934, 17.956], [2.03, 9.929, 19.723], [7.659, 3.638, 16.269], [0.191, 8.344, 23.795], [5.116, 3.095, 21.986], [5.998, 4.769, 16.257], [6.592, 10.094, 23.368], [9.256, 8.345, 22.265], [0.516, 8.371, 16.465], [6.442, 1.442, 20.012], [6.49, 4.869, 19.621], [5.117, 6.594, 21.984], [4.003, 4.845, 22.277], [2.59, 10.101, 21.791], [3.769, 4.849, 20.12], [8.139, 1.843, 15.623], [3.535, 0.206, 12.862], [1.099, 6.425, 18.079], [4.172, 0.171, 15.079], [4.642, 8.493, 16.362], [8.681, 4.817, 15.08], [8.999, 6.48, 18.15], [2.505, 9.47, 15.046], [2.854, 8.519, 13.003], [0.77, 9.191, 12.659], [3.3, 1.938, 14.761], [0.637, 1.293, 16.395], [6.586, 7.896, 15.336], [0.11, 9.963, 14.934], [0.263, 10.03, 18.592], [2.537, 7.941, 16.375], [6.248, 6.814, 17.99], [2.319, 2.469, 16.358], [10.321, 3.082, 11.002], [10.253, 1.43, 18.262]]}, "structure_after_r2SCAN": {"cell_angstrom": [10.5, 10.5, 29.0], "elements": "O O O O O O Si O Si Si Si O O O O O Si Si Si O O O O O O Si Si Si O O O Si O O O O Si O O O O Si O O O O Si Si O O Si Si O O Si O O O O O Si Si Si Si O O O Si O O O Si O O Hf O O Hf O Hf O O O Hf O Hf O O O O Hf O Hf Hf Hf Hf O O O O O O Hf O O O Hf O Hf O O O O Hf O O Hf Hf O O O Hf O O Hf O Hf O O O Hf Hf O O O Hf Hf O O O O Hf O O O O O Zr O O O O Ca O O O Ca Ca O Zr O Zr Ca Zr", "tags": "10111001101101000101001001100010000101111001000010001111001111100101010121112212222122111221211121121122211112112222121221122112211122122111222111111111111111111111", "positions_angstrom": [[8.101, 2.141, 10.429], [5.072, 6.774, 6.499], [4.408, 7.071, 9.937], [7.093, 6.738, 10.634], [8.702, 6.001, 12.607], [7.881, 7.636, 6.162], [1.552, 8.604, 6.504], [5.735, 8.91, 10.879], [3.199, 5.97, 9.639], [4.148, 9.952, 6.337], [7.549, 0.657, 15.981], [0.548, 5.846, 13.68], [2.979, 3.093, 6.406], [2.193, 2.515, 11.643], [3.766, 5.393, 8.229], [9.77, 1.144, 8.594], [4.413, 2.364, 6.638], [6.208, 9.268, 12.406], [8.202, 1.289, 8.997], [3.361, 4.747, 10.656], [1.189, 4.68, 7.988], [5.832, 3.13, 6.33], [4.52, 2.754, 11.996], [2.469, 7.542, 7.369], [9.342, 5.638, 5.441], [9.623, 5.04, 13.57], [3.527, 1.446, 11.768], [9.357, 4.074, 5.887], [6.7, 7.83, 8.354], [0.802, 9.751, 7.368], [1.639, 6.466, 9.629], [0.252, 5.694, 8.849], [4.373, 0.968, 5.79], [9.897, 6.681, 7.849], [2.63, 5.498, 5.906], [9.383, 8.129, 11.015], [3.447, 0.871, 8.791], [6.749, 0.331, 12.27], [0.592, 9.898, 9.986], [2.922, 4.744, 13.152], [8.163, 0.641, 17.565], [7.42, 2.819, 6.61], [1.883, 1.278, 8.608], [2.737, 6.932, 14.54], [0.444, 3.66, 5.8], [4.423, 2.023, 8.226], [1.805, 4.212, 6.531], [0.62, 0.262, 8.607], [8.095, 9.812, 15.296], [3.784, 10.035, 7.929], [9.432, 7.019, 6.308], [6.34, 7.835, 6.776], [7.45, 8.248, 12.749], [9.938, 4.938, 9.944], [5.966, 7.628, 9.869], [9.813, 3.594, 12.973], [8.34, 2.939, 5.201], [7.462, 1.465, 7.543], [1.923, 4.605, 15.583], [3.734, 0.684, 10.347], [3.256, 3.798, 11.931], [8.226, 7.212, 11.713], [2.014, 5.504, 14.275], [3.541, 6.37, 6.954], [8.438, 3.956, 7.286], [7.687, 10.428, 9.739], [2.795, 9.296, 5.632], [7.907, 0.644, 11.22], [5.598, 9.187, 6.212], [9.362, 0.233, 11.786], [0.24, 7.899, 5.765], [10.323, 9.422, 11.355], [7.818, 3.411, 21.542], [0.938, 3.514, 17.904], [2.43, 6.81, 19.475], [8.846, 8.764, 19.677], [7.818, 10.412, 21.543], [3.98, 1.658, 22.039], [1.183, 5.15, 19.823], [1.314, 6.907, 23.134], [7.862, 1.66, 23.499], [10.346, 6.909, 21.74], [10.345, 3.408, 21.742], [7.574, 3.403, 19.452], [2.609, 5.157, 23.51], [1.315, 3.407, 23.135], [8.853, 3.678, 17.726], [5.676, 10.43, 18.26], [8.961, 1.761, 19.824], [7.862, 5.159, 23.498], [6.569, 3.406, 23.129], [3.678, 8.555, 19.968], [9.232, 5.158, 22.027], [2.394, 3.449, 19.461], [5.139, 5.245, 17.802], [7.378, 10.477, 19.457], [0.168, 1.657, 23.555], [1.058, 8.407, 19.798], [5.213, 9.066, 13.636], [5.422, 1.656, 23.56], [3.475, 1.132, 16.905], [2.745, 9.329, 17.888], [1.315, 10.406, 23.135], [0.168, 5.158, 23.556], [2.568, 6.911, 21.553], [3.658, 3.598, 17.765], [10.3, 5.174, 18.36], [8.988, 5.089, 19.915], [4.937, 1.791, 18.158], [10.344, 10.407, 21.744], [5.931, 0.855, 15.85], [3.737, 1.734, 19.803], [5.093, 10.407, 21.747], [6.568, 6.906, 23.128], [2.609, 1.66, 23.512], [5.421, 8.656, 23.56], [4.845, 8.619, 18.248], [9.232, 1.658, 22.027], [3.68, 6.772, 17.773], [2.567, 3.412, 21.552], [7.819, 6.911, 21.542], [7.527, 7.015, 19.395], [1.252, 1.692, 19.51], [2.61, 8.66, 23.509], [3.981, 8.657, 22.038], [6.377, 8.649, 19.763], [10.302, 8.369, 18.152], [5.422, 5.157, 23.56], [7.861, 8.659, 23.497], [6.298, 3.275, 17.705], [1.982, 10.226, 19.508], [7.647, 3.888, 16.057], [0.167, 8.656, 23.557], [5.093, 3.407, 21.747], [6.052, 5.155, 16.012], [6.569, 10.406, 23.129], [9.232, 8.657, 22.027], [0.435, 8.62, 16.258], [6.409, 1.775, 19.763], [6.466, 5.195, 19.367], [5.093, 6.906, 21.746], [3.98, 5.157, 22.039], [2.567, 10.413, 21.553], [3.744, 5.157, 19.878], [8.069, 2.096, 15.379], [3.602, 0.294, 12.83], [1.096, 6.734, 17.833], [4.117, 0.303, 15.005], [4.576, 8.824, 16.191], [8.867, 5.036, 15.03], [8.974, 6.781, 17.941], [2.431, 9.643, 14.897], [2.884, 8.624, 12.899], [0.772, 9.23, 12.6], [3.231, 2.11, 14.585], [0.557, 1.544, 16.185], [6.53, 7.943, 15.327], [0.06, 10.198, 14.744], [0.225, 10.322, 18.388], [2.442, 8.131, 16.239], [6.233, 7.166, 17.739], [2.258, 2.681, 16.146], [10.339, 3.098, 11.005], [10.219, 1.721, 18.06]]}, "run_times": ["melt and quench of 2 cells with the learned potential PET-MAD, 64 runs (164 atoms): 1,963 to 5,732 s each on 4 vCPUs (AMD EPYC, Intel Xeon).", "r²SCAN relaxation, 127 runs (164 atoms): 104 to 916 s each on 16 vCPUs (AMD EPYC, Intel Xeon).", "HSE06 single point, 4 runs (164 atoms): 477 to 692 s each on 16 vCPUs (AMD EPYC, Intel Xeon)."]}